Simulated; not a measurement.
{"series": "Responses to fields and strains: GaN with 8 X on cation sites and 8 Hf on cation sites, in a cell of 48 formula units, stress-free", "what_changes": "the element X", "about": "These values are gathered from the members' own records, and the series may have further members that aren't given here. A pair of members is compared in the methods that have both. The methods disagree on it if two put it in opposite orders, each by more than any stated margin, and it's otherwise too close to tell if one is within that margin. Signs are counted likewise. A percentage is null where the mean size is within the margin. Agreement between methods doesn't show that they're right.", "quantities": [{"quantity": "the wurtzite phase's static permittivity along c", "methods_and_checks": ["DFT, for one domain at 0 K, from structures that the learned potential PET-MAD proposed. Each functional has its own relaxations. Against measurements, the static permittivity of stress-free cells in r²SCAN+rVV10 had errors of +0 to +1% (2 values) in GaN."], "members": [{"member": "Mg", "r²SCAN+rVV10": 12.33, "r²SCAN": 12.34, "PBEsol": 13.09, "LDA": 12.75, "HSE06": 12.19}, {"member": "Ca", "r²SCAN+rVV10": 13.45, "r²SCAN": 13.72, "PBEsol": 14.26, "LDA": 13.7, "HSE06": 13.61}, {"member": "Zn", "r²SCAN+rVV10": 13.39, "r²SCAN": 13.39, "PBEsol": 14.26, "LDA": 13.89, "HSE06": 13.27}, {"member": "Be", "r²SCAN+rVV10": 14.47, "r²SCAN": 14.49, "PBEsol": 15.42, "LDA": 15.04, "HSE06": 14.41}, {"member": "Sr", "note": "No value in r²SCAN+rVV10. It had 1 of its 24 columns turn over."}], "agreement": {"margin": 0.05, "all methods": {"on_each_member's_sign": {"agree": 4, "disagree": 0}, "on_each_pair's_order": {"agree": 5, "disagree": 1}}, "r²SCAN against r²SCAN+rVV10": {"on_each_member's_sign": {"agree": 4, "disagree": 0}, "on_each_pair's_order": {"agree": 6, "disagree": 0}, "mean_difference": 0.075, "mean_absolute_difference_as_percent_of_the_mean_size": 0.6, "mean_absolute_difference_in_changes_between_members_as_percent_of_their_mean_size": 12.7}, "PBEsol against r²SCAN+rVV10": {"on_each_member's_sign": {"agree": 4, "disagree": 0}, "on_each_pair's_order": {"agree": 5, "disagree": 0, "too_close_to_tell": 1}, "mean_difference": 0.847, "mean_absolute_difference_as_percent_of_the_mean_size": 6.3, "mean_absolute_difference_in_changes_between_members_as_percent_of_their_mean_size": 9.7}, "LDA against r²SCAN+rVV10": {"on_each_member's_sign": {"agree": 4, "disagree": 0}, "on_each_pair's_order": {"agree": 5, "disagree": 1}, "mean_difference": 0.435, "mean_absolute_difference_as_percent_of_the_mean_size": 3.2, "mean_absolute_difference_in_changes_between_members_as_percent_of_their_mean_size": 16.0}, "HSE06 against r²SCAN+rVV10": {"on_each_member's_sign": {"agree": 4, "disagree": 0}, "on_each_pair's_order": {"agree": 6, "disagree": 0}, "mean_difference": -0.04, "mean_absolute_difference_as_percent_of_the_mean_size": 0.9, "mean_absolute_difference_in_changes_between_members_as_percent_of_their_mean_size": 14.8}}}, {"quantity": "the wurtzite phase's e33, in C/m²", "methods_and_checks": ["DFT, for one domain at 0 K, from structures that the learned potential PET-MAD proposed. Each functional has its own relaxations. This quantity wasn't checked against measurements in GaN."], "members": [{"member": "Mg", "r²SCAN+rVV10": 1.66, "r²SCAN": 1.55, "PBEsol": 1.6, "LDA": 1.72, "HSE06": 1.63}, {"member": "Ca", "r²SCAN+rVV10": 1.42, "r²SCAN": 1.29, "PBEsol": 1.39, "LDA": 1.51, "HSE06": 1.28}, {"member": "Zn", "r²SCAN+rVV10": 1.61, "r²SCAN": 1.47, "PBEsol": 1.58, "LDA": 1.73, "HSE06": 1.54}, {"member": "Be", "r²SCAN+rVV10": 1.9, "r²SCAN": 1.8, "PBEsol": 1.96, "LDA": 2.07, "HSE06": 1.91}, {"member": "Sr", "note": "No value in r²SCAN+rVV10. It had 1 of its 24 columns turn over."}], "agreement": {"margin": 0.015, "all methods": {"on_each_member's_sign": {"agree": 4, "disagree": 0}, "on_each_pair's_order": {"agree": 5, "disagree": 0, "too_close_to_tell": 1}}, "r²SCAN against r²SCAN+rVV10": {"on_each_member's_sign": {"agree": 4, "disagree": 0}, "on_each_pair's_order": {"agree": 6, "disagree": 0}, "mean_difference": -0.12, "mean_absolute_difference_as_percent_of_the_mean_size": 7.3, "mean_absolute_difference_in_changes_between_members_as_percent_of_their_mean_size": 9.4}, "PBEsol against r²SCAN+rVV10": {"on_each_member's_sign": {"agree": 4, "disagree": 0}, "on_each_pair's_order": {"agree": 6, "disagree": 0}, "mean_difference": -0.015, "mean_absolute_difference_as_percent_of_the_mean_size": 2.7, "mean_absolute_difference_in_changes_between_members_as_percent_of_their_mean_size": 24.2}, "LDA against r²SCAN+rVV10": {"on_each_member's_sign": {"agree": 4, "disagree": 0}, "on_each_pair's_order": {"agree": 5, "disagree": 0, "too_close_to_tell": 1}, "mean_difference": 0.11, "mean_absolute_difference_as_percent_of_the_mean_size": 6.7, "mean_absolute_difference_in_changes_between_members_as_percent_of_their_mean_size": 24.2}, "HSE06 against r²SCAN+rVV10": {"on_each_member's_sign": {"agree": 4, "disagree": 0}, "on_each_pair's_order": {"agree": 6, "disagree": 0}, "mean_difference": -0.0575, "mean_absolute_difference_as_percent_of_the_mean_size": 3.8, "mean_absolute_difference_in_changes_between_members_as_percent_of_their_mean_size": 32.9}}}, {"quantity": "the wurtzite phase's d33 with its plane clamped, in pm/V", "methods_and_checks": ["DFT, for one domain at 0 K, from structures that the learned potential PET-MAD proposed. Each functional has its own relaxations. This quantity wasn't checked against measurements in GaN."], "members": [{"member": "Mg", "r²SCAN+rVV10": 6.58, "r²SCAN": 6.1, "PBEsol": 6.71, "LDA": 6.86, "HSE06": 6.52}, {"member": "Ca", "r²SCAN+rVV10": 6.39, "r²SCAN": 5.85, "PBEsol": 6.61, "LDA": 6.8, "HSE06": 5.76}, {"member": "Zn", "r²SCAN+rVV10": 5.88, "r²SCAN": 5.35, "PBEsol": 6.09, "LDA": 6.33, "HSE06": 5.69}, {"member": "Be", "r²SCAN+rVV10": 6.66, "r²SCAN": 6.34, "PBEsol": 7.28, "LDA": 7.26, "HSE06": 6.78}, {"member": "Sr", "note": "No value in r²SCAN+rVV10. It had 1 of its 24 columns turn over."}], "agreement": {"margin": 0.05, "all methods": {"on_each_member's_sign": {"agree": 4, "disagree": 0}, "on_each_pair's_order": {"agree": 6, "disagree": 0}}, "r²SCAN against r²SCAN+rVV10": {"on_each_member's_sign": {"agree": 4, "disagree": 0}, "on_each_pair's_order": {"agree": 6, "disagree": 0}, "mean_difference": -0.468, "mean_absolute_difference_as_percent_of_the_mean_size": 7.3, "mean_absolute_difference_in_changes_between_members_as_percent_of_their_mean_size": 28.1}, "PBEsol against r²SCAN+rVV10": {"on_each_member's_sign": {"agree": 4, "disagree": 0}, "on_each_pair's_order": {"agree": 6, "disagree": 0}, "mean_difference": 0.295, "mean_absolute_difference_as_percent_of_the_mean_size": 4.6, "mean_absolute_difference_in_changes_between_members_as_percent_of_their_mean_size": 58.5}, "LDA against r²SCAN+rVV10": {"on_each_member's_sign": {"agree": 4, "disagree": 0}, "on_each_pair's_order": {"agree": 6, "disagree": 0}, "mean_difference": 0.435, "mean_absolute_difference_as_percent_of_the_mean_size": 6.8, "mean_absolute_difference_in_changes_between_members_as_percent_of_their_mean_size": 39.5}, "HSE06 against r²SCAN+rVV10": {"on_each_member's_sign": {"agree": 4, "disagree": 0}, "on_each_pair's_order": {"agree": 6, "disagree": 0}, "mean_difference": -0.19, "mean_absolute_difference_as_percent_of_the_mean_size": 3.9, "mean_absolute_difference_in_changes_between_members_as_percent_of_their_mean_size": 94.1}}}, {"quantity": "the wurtzite phase's thickness coupling kt², in %", "methods_and_checks": ["DFT, for one domain at 0 K, from structures that the learned potential PET-MAD proposed. Each functional has its own relaxations. This quantity wasn't checked against measurements in GaN."], "members": [{"member": "Mg", "r²SCAN+rVV10": 9.1, "r²SCAN": 7.9, "PBEsol": 8.5, "LDA": 9.5, "HSE06": 9.0}, {"member": "Ca", "r²SCAN+rVV10": 7.1, "r²SCAN": 5.9, "PBEsol": 6.8, "LDA": 7.8, "HSE06": 5.8}, {"member": "Zn", "r²SCAN+rVV10": 7.4, "r²SCAN": 6.2, "PBEsol": 7.1, "LDA": 8.2, "HSE06": 6.9}, {"member": "Be", "r²SCAN+rVV10": 9.0, "r²SCAN": 8.2, "PBEsol": 9.4, "LDA": 10.1, "HSE06": 9.2}, {"member": "Sr", "note": "No value in r²SCAN+rVV10. It had 1 of its 24 columns turn over."}], "agreement": {"margin": 0.15, "all methods": {"on_each_member's_sign": {"agree": 4, "disagree": 0}, "on_each_pair's_order": {"agree": 5, "disagree": 0, "too_close_to_tell": 1}}, "r²SCAN against r²SCAN+rVV10": {"on_each_member's_sign": {"agree": 4, "disagree": 0}, "on_each_pair's_order": {"agree": 5, "disagree": 0, "too_close_to_tell": 1}, "mean_difference": -1.1, "mean_absolute_difference_as_percent_of_the_mean_size": 13.5, "mean_absolute_difference_in_changes_between_members_as_percent_of_their_mean_size": 15.8}, "PBEsol against r²SCAN+rVV10": {"on_each_member's_sign": {"agree": 4, "disagree": 0}, "on_each_pair's_order": {"agree": 5, "disagree": 0, "too_close_to_tell": 1}, "mean_difference": -0.2, "mean_absolute_difference_as_percent_of_the_mean_size": 4.9, "mean_absolute_difference_in_changes_between_members_as_percent_of_their_mean_size": 39.5}, "LDA against r²SCAN+rVV10": {"on_each_member's_sign": {"agree": 4, "disagree": 0}, "on_each_pair's_order": {"agree": 5, "disagree": 0, "too_close_to_tell": 1}, "mean_difference": 0.75, "mean_absolute_difference_as_percent_of_the_mean_size": 9.2, "mean_absolute_difference_in_changes_between_members_as_percent_of_their_mean_size": 28.9}, "HSE06 against r²SCAN+rVV10": {"on_each_member's_sign": {"agree": 4, "disagree": 0}, "on_each_pair's_order": {"agree": 5, "disagree": 0, "too_close_to_tell": 1}, "mean_difference": -0.425, "mean_absolute_difference_as_percent_of_the_mean_size": 6.4, "mean_absolute_difference_in_changes_between_members_as_percent_of_their_mean_size": 64.5}}}, {"quantity": "the wurtzite phase's C33, in GPa", "methods_and_checks": ["DFT, for one domain at 0 K, from structures that the learned potential PET-MAD proposed. Each functional has its own relaxations. Against measurements, the stiffness of stress-free cells in r²SCAN+rVV10 had errors of −2 to +5% (5 values) in GaN."], "members": [{"member": "Mg", "r²SCAN+rVV10": 253.0, "r²SCAN": 253.0, "PBEsol": 239.0, "LDA": 251.0, "HSE06": 251.0}, {"member": "Ca", "r²SCAN+rVV10": 222.0, "r²SCAN": 221.0, "PBEsol": 210.0, "LDA": 221.0, "HSE06": 222.0}, {"member": "Zn", "r²SCAN+rVV10": 274.0, "r²SCAN": 274.0, "PBEsol": 259.0, "LDA": 274.0, "HSE06": 270.0}, {"member": "Be", "r²SCAN+rVV10": 285.0, "r²SCAN": 283.0, "PBEsol": 268.0, "LDA": 285.0, "HSE06": 282.0}, {"member": "Sr", "note": "No value in r²SCAN+rVV10. It had 1 of its 24 columns turn over."}], "agreement": {"margin": 1.5, "all methods": {"on_each_member's_sign": {"agree": 4, "disagree": 0}, "on_each_pair's_order": {"agree": 6, "disagree": 0}}, "r²SCAN against r²SCAN+rVV10": {"on_each_member's_sign": {"agree": 4, "disagree": 0}, "on_each_pair's_order": {"agree": 6, "disagree": 0}, "mean_difference": -0.75, "mean_absolute_difference_as_percent_of_the_mean_size": 0.3, "mean_absolute_difference_in_changes_between_members_as_percent_of_their_mean_size": 3.3}, "PBEsol against r²SCAN+rVV10": {"on_each_member's_sign": {"agree": 4, "disagree": 0}, "on_each_pair's_order": {"agree": 6, "disagree": 0}, "mean_difference": -14.5, "mean_absolute_difference_as_percent_of_the_mean_size": 5.6, "mean_absolute_difference_in_changes_between_members_as_percent_of_their_mean_size": 7.6}, "LDA against r²SCAN+rVV10": {"on_each_member's_sign": {"agree": 4, "disagree": 0}, "on_each_pair's_order": {"agree": 6, "disagree": 0}, "mean_difference": -0.75, "mean_absolute_difference_as_percent_of_the_mean_size": 0.3, "mean_absolute_difference_in_changes_between_members_as_percent_of_their_mean_size": 3.3}, "HSE06 against r²SCAN+rVV10": {"on_each_member's_sign": {"agree": 4, "disagree": 0}, "on_each_pair's_order": {"agree": 6, "disagree": 0}, "mean_difference": -2.25, "mean_absolute_difference_as_percent_of_the_mean_size": 0.9, "mean_absolute_difference_in_changes_between_members_as_percent_of_their_mean_size": 6.2}}}]}